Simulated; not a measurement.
{"property": "core-level binding energies and their shifts (XPS)", "surface": "bare MgO(100)", "species": "SiMe3Cl (chlorotrimethylsilane), adsorbed whole. Its Cl is bonded to 1 Mg of the surface.", "structure_from": "r²SCAN+rVV10 in our DFT code relaxed it, after a search with a learned potential. It's the lowest structure found in which the adsorbate stays whole, but the search also met a lower product of a reaction. In that functional it lies at -0.50 eV from the clean slab and the free adsorbate.", "series": ["Core levels after adsorption of trimethylsilyl compounds, Me3SiX, on bare MgO(100), changing the group X", "Core levels after adsorption of the methylchlorosilanes on bare MgO(100), changing the number of Cl", "Core levels after adsorption of SiMe3Cl on bare oxides, changing the oxide"], "slab": "The slab was cut from the bulk crystal, with 3 planes, of which the lowest is held. Its back is bare and relaxed. Here its cell has 48 Mg, 48 O, Si, 3 C, 9 H and Cl in all, on 1.41 nm², which makes 0.71 of the added species per nm².", "definition": "A binding energy is the energy that takes one electron out of that atom's core shell, with the other electrons relaxed and the nuclei held, as in the main line of an X-ray photoelectron spectrum (XPS). It counts from the clean face's vacuum level, with the substrate's own lines held where they are on the clean face, as spectra are aligned in practice. A measured spectrum counts from the sample's Fermi level, and so lies several eV lower, so it's the distances between the lines here, the substrate's included, that compare with one. A shift is this line less the other, so that a positive one is a higher binding energy. Its initial-state part is the change in the depth of the shell's Kohn–Sham level without a hole, and its final-state part is the rest, which is negative where the hole is better screened. Satellites, multiplets and vibrations are left out.", "method": "Plane-wave PAW DFT in VASP 6.6.1, in r²SCAN, HSE06 and PBEsol, all on that one structure, with a cutoff of 450 eV, real-space projectors, Gaussian smearing of 0.05 eV, the Γ point, and the Coulomb kernel cut off across the vacuum. The PAW files are Mg_GW, O, Si_GW, C, H and Cl_GW. Each energy is the difference of two self-consistent total energies, with and without the hole (ΔSCF). The hole is spherical and has no spin, and the rest of the core is frozen. The runs have no spin. The electron leaves the slab. Our own classical correction turns the thin slab, with a hole in every cell, into a thick solid with one hole. It treats the hole as a charge in a layered dielectric (after Komsa and Pasquarello, Phys. Rev. Lett. 110, 095505, 2013), whose permittivity is the slab's own answer to a field in r²SCAN. With a hole the bands' fillings are held, with few or no empty bands, so VASP's warnings of too few bands and of their order are expected. The energy is minimised until a step gains under 3 meV, or for at most 16 steps (twice, if those still gain over 30), in PBEsol from the ground state's orbitals, and then in each other functional from the last one's. That aims at the state which grows out of the ground state, though where the hole pulls an empty level down, electrons can drift into it. Charges are Bader's, from critic2, and count the hole's own. They're only a rough guide to a shift, since a hole makes its atom's basin swell, and the border between two atoms of one element moves easily. So a species' gain of Bader electrons overstates what the hole draws from the slab, most of all where its atom is bonded to the surface. A bond here is a distance within about 0.4 Å of the sum of two covalent radii.", "scale": "The calculation gives only differences, so each functional is made to match one measured line of each element, which no shift depends on: Si 2p3/2 at 107.1 eV in SiH4 gas (our estimate from the 107.3 eV that Ozaki et al., 2016 give for Si 2p, which we take for the doublet's centre); Cl 2p3/2 at 207.39 eV in HCl gas (as given by Beach, 1985); C 1s at 290.84 eV in CH4 gas (as given by Wang and Chong, 2025); Mg 2p3/2 at 49.5 eV from the Fermi level in magnesium (as given by the X-Ray Data Booklet), with HSE06 made to match r²SCAN on MgCp2 gas instead; O 1s at 539.9 eV in H2O gas (as given by Ozaki et al., 2016). ", "known_errors": "Our lab check was on OH, water and small molecules on oxides, half of them on TiO₂. r²SCAN missed 14 measured shifts between two lines of one element in one sample by 0.30 eV on average, or 11% of their mean size (HSE06 by 0.31 eV and PBEsol by 0.29 eV), and by 1.1 at most, and had the right sign in 14 of the 14 of 0.2 eV or more. It missed 4 distances between lines of unlike elements by 0.34 eV on average, or 0.16% (HSE06 by 0.26 eV and PBEsol by 0.53 eV), and by 0.5 at most. That met our own marks. It had no case like this one, with such a species on this sort of substrate, so these values' errors may be larger. The scale of Mg is set in a metallic crystal, and carries over to other materials less well. On such scales r²SCAN's binding energies of gases were off from measurements by -0.1 to +0.1 eV for Sn, -1.2 to -0.3 eV for Ti, -1.1 to -0.3 eV for Cr, +0.3 to +0.4 eV for Fe and +0.2 to +0.9 eV for Co (at most 0.3%), and no other element was tested. A distance between such a line and another element's has that error too, and shifts between like compounds should be surer. On the molecules by which we chose the PAW files, r²SCAN's shifts differed on average from those of all-electron PySCF, whose whole core relaxes, by 0.18 eV for Si (7%; 6 molecules; 0.11 eV in the final-state part alone), 0.09 eV for Cl (3%; 7 molecules; 0.03 eV in the final-state part alone), 0.05 eV for C (1%; 10 molecules; 0.03 eV in the final-state part alone), 0.29 eV for Mg (12%; 4 molecules; 0.07 eV in the final-state part alone) and 0.03 eV for O (2%; 8 molecules; 0.05 eV in the final-state part alone). In tests on a few insulators and semiconductors, a line moved by 0.03 eV on average and 0.16 at most with the holes twice as far apart, at the same coverage (21 holes, in PBEsol); by 0.03 eV on average and 0.10 at most with a thicker slab (9 holes, in PBEsol); by 0.01 eV on average and 0.08 at most with a finer k-mesh (15 holes, in PBEsol); by 0.03 eV on average and 0.13 at most with a cutoff of 600 eV and exact projectors (9 holes, in r²SCAN). Between our thin slabs of one compound, the distance of the substrate's own lines from each other varies by up to about 0.4 eV (0.7 in SrTiO₃). No shift of a surface species from a free molecule was checked against measurements, and such a one also has the error of the face's vacuum level. The lines are for this coverage, and include the field of the species in the other cells. In three PBEsol tests outside metals, a quarter of the coverage moved a line by 0.14 to 0.37 eV, or 14 to 27% of the species' change to the vacuum level. A line also depends on its structure: bonds 0.02 Å shorter moved one molecule's Hf 4f by 0.22 eV.", "substrate": {"about": "Its own lines are of a hole on one atom near the clean slab's middle, which is only 2 Å under its outermost atoms, moved by their initial-state shifts to the mean of that element's atoms there.", "binding_energy_eV": {"Mg 2p3/2": {"r²SCAN": 53.14, "HSE06": 53.14, "PBEsol": 53.01}, "O 1s": {"r²SCAN": 533.87, "HSE06": 533.69, "PBEsol": 534.04}}, "electronic_permittivity_in_the_slab's_middle_in_r²SCAN": 3.2, "change_of_the_vacuum_level_from_the_clean_face's_in_r²SCAN_eV": -0.4}, "lines": [{"line": "Si 2p3/2", "atom": "Si1", "which_is": "Si in SiMe3Cl, bonded to 3 C and Cl", "atoms_like_it_with_itself": 1, "bond_lengths_ang": {"C": [1.86, 1.86, 1.86], "Cl": [2.1]}, "height_over_the_clean_face's_outermost_heavy_atom_ang": 3.8, "binding_energy_eV": {"r²SCAN": 106.46, "HSE06": 106.5, "PBEsol": 106.38}, "shifts": [{"from": "free SiMe3Cl's Si bonded to 3 C and Cl", "eV": {"r²SCAN": -0.45, "HSE06": -0.45, "PBEsol": -0.52}, "initial-state_part_in_r²SCAN_eV": 0.41, "final-state_part_in_r²SCAN_eV": -0.86}], "in_r²SCAN": {"bader_charge_without_and_with_the_hole_e": [2.81, 1.88], "species'_gain_of_bader_electrons_with_the_hole": 0.09, "correction_for_the_hole's_images_already_included_eV": 2.43}}, {"line": "Cl 2p3/2", "atom": "Cl2", "which_is": "Cl in SiMe3Cl, bonded to Si, and to Mg of the surface", "atoms_like_it_with_itself": 1, "bond_lengths_ang": {"Si": [2.1], "surface Mg": [2.82]}, "height_over_the_clean_face's_outermost_heavy_atom_ang": 2.8, "binding_energy_eV": {"r²SCAN": 204.87, "HSE06": 204.83, "PBEsol": 204.81}, "shifts": [{"from": "free SiMe3Cl's Cl bonded to Si", "eV": {"r²SCAN": -0.45, "HSE06": -0.48, "PBEsol": -0.51}, "initial-state_part_in_r²SCAN_eV": 0.53, "final-state_part_in_r²SCAN_eV": -0.98}], "in_r²SCAN": {"bader_charge_without_and_with_the_hole_e": [-0.8, -0.03], "species'_gain_of_bader_electrons_with_the_hole": 0.08, "correction_for_the_hole's_images_already_included_eV": 2.36}}, {"line": "C 1s", "atom": "C3", "which_is": "C in SiMe3Cl, bonded to 3 H and Si", "atoms_like_it_with_itself": 3, "bond_lengths_ang": {"H": [1.09, 1.09, 1.1], "Si": [1.86]}, "height_over_the_clean_face's_outermost_heavy_atom_ang": 3.1, "binding_energy_eV": {"r²SCAN": 289.42, "HSE06": 289.44, "PBEsol": 289.4}, "shifts": [{"from": "free SiMe3Cl's C bonded to 3 H and Si", "eV": {"r²SCAN": -0.73, "HSE06": -0.73, "PBEsol": -0.8}, "initial-state_part_in_r²SCAN_eV": 0.31, "final-state_part_in_r²SCAN_eV": -1.04}], "in_r²SCAN": {"bader_charge_without_and_with_the_hole_e": [-0.8, -1.45], "species'_gain_of_bader_electrons_with_the_hole": 0.09, "correction_for_the_hole's_images_already_included_eV": 2.36}}, {"line": "Mg 2p3/2", "atom": "Mg4", "which_is": "surface Mg bonded to 5 O, and to Cl of the species", "atoms_like_it_with_itself": 1, "bond_lengths_ang": {"O": [2.1, 2.11, 2.11, 2.11, 2.13], "species Cl": [2.82]}, "height_over_the_clean_face's_outermost_heavy_atom_ang": 0.0, "binding_energy_eV": {"r²SCAN": 53.75, "HSE06": 53.8, "PBEsol": 53.61}, "shifts": [{"from": "the substrate's own line", "eV": {"r²SCAN": 0.61, "HSE06": 0.66, "PBEsol": 0.6}, "initial-state_part_in_r²SCAN_eV": 0.45, "final-state_part_in_r²SCAN_eV": 0.16}], "in_r²SCAN": {"bader_charge_without_and_with_the_hole_e": [1.68, 2.27], "correction_for_the_hole's_images_already_included_eV": 2.0}}], "agreement_of_the_functionals": {"shifts_whose_sign_they_agree_on": 4, "shifts_whose_sign_they_disagree_on": 0, "their_mean_span": "0.06 eV, or 11% of the shifts' mean size"}, "clean_face's_top_atoms'_binding_energies_in_r²SCAN_eV": ["Mg bonded to 5 O, 0.0 Å deep: 53.87"], "structure": {"about": "In Å, with z along the outward normal. The atoms with lines are numbered, and the rest of the species and the slab's nearest atoms follow.", "cell_ang": [[11.866, 0.0, 0.0], [0.0, 11.866, 0.0], [0.0, 0.0, 21.0]], "atoms": ["Si1 0.00 0.00 0.00", "Cl2 1.60 0.98 -0.94", "C3 -1.59 0.66 -0.71", "Mg4 1.44 0.93 -3.75", "C 0.20 -1.83 -0.27", "H -0.57 -2.38 0.28", "H 0.10 -2.09 -1.33", "H 1.18 -2.17 0.07", "H -2.36 0.70 0.07", "H -1.46 1.68 -1.09", "H -1.98 0.03 -1.51", "C 0.16 0.44 1.80", "H 0.07 1.51 1.95", "H -0.62 -0.05 2.38", "H 1.13 0.12 2.20", "O 2.93 2.42 -3.77", "O 2.93 -0.56 -3.78", "O -0.05 -0.56 -3.76", "O -0.05 2.42 -3.77", "O 1.44 0.93 -5.88", "Mg -1.52 0.94 -3.81", "O -3.01 -0.55 -3.76", "O -0.04 -3.51 -3.76", "Mg 1.45 -2.03 -3.82", "Mg 1.44 3.90 -3.81", "Mg 4.41 0.93 -3.81", "Mg -1.52 -2.04 -3.82", "Mg 2.92 -0.55 -5.89", "Mg 2.92 2.41 -5.88", "Mg -0.04 -0.54 -5.88", "Mg -0.04 2.41 -5.88", "O -3.01 2.42 -3.77", "Mg -4.49 0.94 -3.81", "Mg -1.52 3.90 -3.82"]}, "run_times": ["the ground state of a slab in VASP, in PBEsol and then r²SCAN and then HSE06, with its answer to a field (110 atoms): 600 s on 16 vCPUs (Intel Xeon).", "a core hole of a slab in VASP, in PBEsol and then r²SCAN and then HSE06, 4 runs (110 atoms): 363 to 603 s each on 16 vCPUs (AMD EPYC, Intel Xeon)."]}